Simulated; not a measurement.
{"formula": "CaCd4O5", "space_group": "I4/m", "property": "spin–orbit splittings at the band edges", "method": {"name": "r²SCAN with spin–orbit coupling", "program": "dft", "known_error": "In our tests on 11 semiconductors with no atom heavier than tellurium, r²SCAN's split-off energies were typically 5% under the measured ones (in Carrier and Wei, arXiv:cond-mat/0403409), while its gaps are usually too narrow, and its spin splittings have had only one test against measurement (Sakano et al., arXiv:1205.3005)."}, "notes": ["The bands, and so the gap, were made self-consistent with spin–orbit coupling, with no atom moved.", "The crystal has an inversion, which with time reversal keeps every level twofold, so no band's spins are split.", "Coordinates of k are in the reciprocal axes of the conventional cell.", "The remaining notes are on the crystal's structure and ground state.", "The gap of an oxide of Zn, Cd, In or tetravalent Sn in r²SCAN is often half the real one."], "values": {"r²SCAN_gap_without_the_coupling_eV": 0.85, "r²SCAN_gap_with_the_coupling_eV": 0.84, "valence_top_at": "near k = (0.52, 0.46, 0.45)", "conduction_bottom_at": "Γ", "valence_spin_splitting_meV": 0, "valence_spin_splitting_coefficient_α_eV_Å": 0, "conduction_spin_splitting_meV": 0, "conduction_spin_splitting_coefficient_α_eV_Å": 0}, "structure": {"cell": {"a": 7.451, "c": 4.736}, "sites": [["Ca", "2a", 0, 0, 0], ["Cd", "8h", 0.1993, 0.4015, 0], ["O", "2b", 0, 0, 0.5], ["O", "8h", 0.1021, 0.6986, 0]], "relaxed_in": "r²SCAN", "starting_structure": "a calculated one, made by putting other elements into a structure from the Materials Project or the Crystallography Open Database and relaxing it with the learned potential PET-OMat"}, "ground_state": {"method": "r²SCAN", "program": "dft", "energy_above_hull_meV_per_atom": 0, "magnetic_order": "none"}, "notes_on_the_results": {"notes": ["Without the coupling, neither edge is a threefold level that lies clear of the other bands, so no split-off energy is given."]}, "run_times": {"this_property": ["r²SCAN+SOC single point with band energies (10 atoms, 108 k-points, with a search for the band edges over many further k-points): 7 s on 16 vCPUs (AMD EPYC)."]}}